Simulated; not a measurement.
{"formula": "In4Sb3As", "space_group": "P-43m", "property": "Mössbauer parameters", "of": {"nucleus": "121Sb"}, "method": {"name": "r²SCAN+rVV10", "program": "dft", "known_error": "In our tests its isomer shifts missed 16 measured ones by 0.5 mm/s on average, and its quadrupole couplings missed 83 measured ones of various elements, three of them Sb's, by 10% in the median."}, "notes": ["The parameters are for atoms at rest. Velocities are for the γ ray of 37.13 keV. The coupling is eQVzz, for the ground level's tabulated quadrupole moment Q of −543 mb (Stone, IAEA, INDC(NDS)-0833, 2021).", "The isomer shift is against InSb, from the density at the nucleus by a straight line that is fitted to the measured shifts of 16 sites. In our tests that line put InSb itself at +0.47 mm/s, and not at zero. How well it ranks similar crystals hasn't been tested.", "Spin–orbit coupling is left out, which can move the gradients at and beside In and Sb. In our tests it moved some heavy elements' by next to nothing, and Bi's in Bi₂Se₃ by over half."], "caution": "The crystal's structure or ground state is in some doubt; see the notes after the results.", "values": {"sites": {"Sb": {"isomer_shift_mm_per_s": 0.49, "quadrupole_coupling_mm_per_s": 1.52, "Vzz_1e21_V_per_m2": -3.46, "asymmetry": 0, "Vzz_axis": "along ⟨100⟩"}}}, "structure": {"cell": {"a": 6.413}, "sites": [["In", "4e", 0.2413, 0.2413, 0.2413], ["Sb", "3c", 0, 0.5, 0.5], ["As", "1a", 0, 0, 0]], "relaxed_in": "r²SCAN+rVV10", "starting_structure": "an ordered model of a disordered alloy, made by putting other elements into a structure from the Materials Project or the Crystallography Open Database and relaxing it with the learned potential PET-OMat"}, "ground_state": {"method": "r²SCAN+rVV10", "program": "dft", "energy_above_hull_meV_per_atom": 15, "magnetic_order": "none"}, "notes_on_the_results": {"notes": ["By Löwdin's projections, Sb's valence shell holds 1.46 s and 3.53 p electrons, of which the p orbital along the axis of Vzz holds 1.19 electrons, and the two across it 1.17 each on average. These counts move charge from anions to cations, so they compare only between sites with like neighbours, and to about 0.03 electron. In our tests an imbalance of under 0.2 electron followed the gradient poorly. In a few test crystals an s electron was worth about −19 mm/s of shift, and a p electron +1.", "The remaining notes are on the crystal's structure and ground state.", "The ground state's bands, in r²SCAN+rVV10, touch or overlap only slightly, and that functional can close a real gap."]}, "run_times": {"this_property": ["r²SCAN+rVV10 single point with electric field gradients (8 atoms, 1,458 k-points): 9 s on 16 vCPUs (AMD EPYC).", "r²SCAN+rVV10 single point with electric field gradients (8 atoms, 686 k-points): 22 s on 4 vCPUs (AMD EPYC).", "r²SCAN+rVV10 single point (8 atoms, 500 k-points): 15 s on 4 vCPUs (AMD EPYC).", "Together these used 4.9 vCPU-minutes."]}}